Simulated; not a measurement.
{"material": "amorphous SiO₂/largely crystalline HfO₂ with an oxide layer of 50% Sn and 50% W, at 10.9×10¹⁴ cations/cm²", "family": "thinner and thicker dipole layers between amorphous silica and largely crystalline hafnia", "design": {"dopant": "W", "codopant": "Sn", "share": 50, "cations": 12}, "added_cations_1e14_per_cm2": {"Sn": 5.44, "W": 5.44}, "method": "Learned potentials made this structure. NEP89 quenched the two films, and PET-MAD relaxed them, and then, with every mass set to 25 u, melted the middle of the stack at 5000 K, held it at 3200 K for 4.5 ps, cooled it to 1400 K in 9 ps and then to 100 K, and relaxed it. r²SCAN at 500 eV (PAW, Γ point, dipole correction) then relaxed it for up to 12 steps, towards 0.12 eV/Å. Atoms tagged 0 stayed where the potentials put them, and those tagged 2 moved as one body. The undoped stacks' and crystalline oxides' values were calculated beforehand in the DFT code, with the same PAW files. A threshold shift is the vacuum step of a blank, which is the same stack with a layer of HfO₂, less this stack's. The blank's layer has as many cations as this one. What HSE06 adds to the blank is taken from a blank with eight. No cell was tested for whether bonds still join the silica to the hafnia.", "check_against_measurements": "At this dose the method failed its check. With La, Al and Y, mean shifts from the blank were 0.37 V off, where predicting no shift gives 0.29, though the three came out in the measured order. From the stack with no layer, which wasn't the check's zero, they were 0.20 V off. The measured values were interpolated or scaled from other doses, and the other elements and quantities are unchecked at this one. No measured shift was compared for Sn. No measured shift was compared for W.", "limits": "There is no silicon channel, gate metal or fixed charge, and the layer was put at the interface by hand. The potentials have no explicit long-range electrostatics. PET-MAD's energies favour large dipoles more than r²SCAN's do, so it probably exaggerates differences between layers. The slab's free faces can set its gap. The melt's height is fixed by an assumed volume for each oxide, which the added thickness mostly repeats.", "note": "This is one small glass. Its step scatters from glass to glass by 0.6 to 1.2 V, depending on the layer, so only the mean of many is a prediction. A state's shares are as the DFT code divides it among the atoms, and another division would give other shares.", "zero_of_the_shifts": "The blank only adds HfO₂ to HfO₂, which should shift nothing, yet its vacuum step lies 0.41 ± 0.05 V from that of the stack with no layer, for an unknown cause. So the zero of these shifts is unsure by about that much, and those from the blank were mostly more negative than the measured ones.", "threshold_shift_of_all_cells_V": {"mean": -0.424, "standard_error": 0.084, "cells": 115, "mean_from_the_stack_with_no_layer": -0.031}, "left_out_of_the_mean_because": "the gap was under 0.2 eV", "r2SCAN": {"vacuum_step_hafnia_less_silica_eV": -2.697, "slab_gap_eV": 0.017, "highest_filled_state_shares": {"O": 0.66, "Si": 0.02, "Hf": 0.01, "W": 0.02, "Sn": 0.3}, "lowest_empty_state_shares": {"O": 0.81, "Si": 0.03, "Hf": 0.0, "W": 0.01, "Sn": 0.14}, "threshold_shift_V": 0.904, "largest_force_left_eV_per_angstrom": 0.102, "dopants": {"Sn": {"effective_coordination_number": 4.72, "oxygen_bond_angstrom": 2.035, "share_of_its_oxygens_on_Si": 0.44, "share_of_its_oxygens_on_Hf": 0.4}, "W": {"effective_coordination_number": 3.98, "oxygen_bond_angstrom": 1.804, "share_of_its_oxygens_on_Si": 0.09, "share_of_its_oxygens_on_Hf": 0.39}}, "Si_O_Si_bridges": 41, "oxygens_on_one_Si": 14, "O_O_bonds": 0}, "structure_from_the_learned_potentials": {"cell_angstrom": [10.5, 10.5, 32.0], "elements": "O O O O O O Si Si Si O O O Si O Si Si Si Si O O O O O Si O O O Si O O Si O O O Si O O O Si O O Si O O O O O Si Si O Si O O O O O Si O O Si O Si O Si Si Si O O Si O O O O Hf Hf O Hf Hf O O Hf O O O Hf O O O O O O O Hf O Hf O O O O O Hf Hf O O O Hf Hf Hf O Hf O Hf O O O Hf O Hf O O O O O Hf O O O O O Hf O O Hf O Hf O O O Hf O O Hf Hf O W O O W Sn O Sn O Sn O O O O Sn O O O O O O O O O W O O O O Sn Sn O O O W O O W O O W O O", "tags": "110011000000110100011000011101011011011011000001000010111000010101010111122221121222212121222121212221222112111121121212212111122212111111112212111111111111111111111111111111111111111111", "positions_angstrom": [[8.678, 4.212, 11.8], [1.686, 10.062, 19.464], [2.245, 6.961, 6.034], [9.739, 0.756, 5.247], [0.382, 1.129, 11.07], [6.99, 9.965, 10.146], [4.377, 3.445, 6.815], [8.325, 4.834, 6.595], [2.793, 5.748, 6.962], [3.972, 4.904, 6.183], [1.731, 2.239, 8.885], [9.006, 8.667, 5.575], [4.152, 0.854, 12.035], [3.614, 10.062, 12.889], [6.05, 4.673, 8.823], [7.562, 9.368, 11.537], [5.438, 9.182, 6.651], [8.047, 7.608, 6.372], [8.058, 1.578, 7.018], [1.209, 3.583, 11.13], [7.249, 7.775, 11.552], [2.16, 9.079, 7.784], [0.265, 2.458, 6.824], [9.608, 6.411, 8.606], [4.755, 3.789, 8.375], [5.63, 4.805, 12.359], [9.39, 6.233, 10.175], [0.173, 10.037, 11.261], [3.973, 8.956, 5.976], [5.247, 1.702, 12.828], [6.451, 1.424, 6.895], [6.93, 10.077, 12.824], [1.07, 2.99, 13.724], [10.213, 9.863, 7.454], [6.477, 4.766, 13.808], [9.632, 2.897, 9.649], [1.187, 9.284, 5.376], [5.704, 6.131, 9.383], [2.054, 3.175, 12.461], [9.506, 5.06, 7.708], [7.076, 3.902, 9.806], [8.314, 3.182, 10.604], [5.422, 9.258, 8.294], [1.712, 4.614, 7.434], [3.032, 2.526, 6.701], [6.487, 8.022, 6.245], [5.645, 2.652, 6.183], [4.18, 6.731, 9.643], [9.346, 2.083, 6.157], [3.34, 6.514, 8.274], [2.411, 8.58, 6.248], [6.914, 4.845, 7.442], [9.176, 9.564, 11.504], [8.411, 7.38, 7.981], [0.711, 9.417, 9.899], [7.834, 1.839, 11.307], [0.63, 2.439, 10.134], [0.404, 7.352, 8.377], [8.251, 6.157, 5.658], [1.647, 2.975, 7.456], [6.047, 0.08, 6.092], [2.224, 9.642, 13.588], [5.942, 1.275, 8.428], [4.099, 5.356, 12.176], [10.173, 9.781, 5.833], [5.662, 10.463, 9.402], [8.738, 3.546, 5.674], [4.563, 0.44, 10.504], [0.667, 8.96, 8.398], [3.046, 4.379, 12.902], [1.055, 9.454, 12.476], [2.862, 1.854, 12.0], [5.018, 3.162, 16.771], [2.14, 4.454, 25.221], [9.137, 4.448, 25.227], [0.388, 0.312, 24.929], [0.394, 7.037, 26.322], [7.414, 2.826, 22.638], [5.649, 9.402, 23.09], [7.392, 5.563, 24.942], [9.038, 0.246, 21.413], [7.392, 0.314, 24.936], [5.643, 5.894, 26.753], [0.373, 3.034, 24.738], [3.89, 1.784, 26.322], [4.404, 5.663, 17.673], [2.138, 0.644, 26.739], [5.366, 5.417, 14.89], [5.637, 3.082, 26.706], [2.004, 9.432, 22.855], [2.149, 8.337, 26.685], [3.908, 8.286, 24.734], [0.385, 1.786, 26.321], [9.294, 7.247, 18.635], [3.898, 7.04, 26.321], [0.498, 4.08, 21.258], [9.144, 8.335, 26.699], [0.007, 1.606, 16.528], [2.144, 5.898, 26.745], [2.132, 3.084, 26.688], [5.644, 9.699, 25.217], [0.324, 8.031, 22.604], [9.14, 0.639, 26.747], [3.893, 0.314, 24.927], [5.648, 8.336, 26.697], [5.746, 5.292, 21.214], [3.929, 2.838, 22.64], [5.643, 4.448, 25.23], [0.697, 4.571, 17.071], [2.109, 5.418, 21.513], [2.119, 4.145, 23.157], [7.386, 8.086, 22.565], [5.635, 0.639, 26.745], [9.1, 1.639, 22.929], [7.313, 2.984, 18.13], [7.388, 1.786, 26.329], [7.445, 1.536, 20.998], [9.139, 9.698, 25.22], [0.385, 1.151, 21.249], [9.147, 5.892, 26.751], [3.898, 3.035, 24.741], [5.613, 6.928, 22.452], [3.896, 5.561, 24.937], [5.636, 0.311, 21.289], [9.175, 4.164, 23.073], [7.771, 6.786, 20.732], [1.932, 7.228, 18.265], [9.131, 3.082, 26.705], [7.386, 3.032, 24.744], [2.142, 9.703, 25.214], [9.127, 9.434, 23.094], [0.39, 5.56, 24.936], [3.879, 8.128, 22.558], [10.208, 9.054, 20.9], [0.432, 2.654, 22.7], [9.13, 6.859, 22.801], [5.862, 0.577, 19.177], [5.665, 1.663, 22.819], [0.333, 0.63, 18.122], [2.15, 6.919, 22.903], [0.388, 8.285, 24.736], [7.396, 7.039, 26.328], [9.268, 5.335, 21.352], [7.398, 8.284, 24.739], [0.711, 4.171, 18.73], [8.909, 1.051, 14.019], [3.605, 5.583, 10.679], [4.113, 6.834, 14.827], [8.147, 6.088, 11.709], [2.429, 8.252, 14.449], [0.492, 8.245, 19.227], [7.114, 5.681, 17.593], [0.16, 1.514, 14.587], [0.482, 6.692, 20.911], [2.187, 4.983, 19.421], [2.746, 6.207, 15.813], [6.992, 3.306, 14.198], [7.186, 1.55, 13.165], [9.57, 4.701, 19.321], [5.638, 6.597, 19.611], [4.96, 8.125, 15.532], [5.744, 4.18, 23.092], [0.269, 9.244, 17.483], [2.229, 1.662, 22.879], [7.321, 9.488, 21.154], [3.911, 4.485, 21.429], [1.072, 2.409, 18.889], [5.753, 4.27, 17.828], [1.622, 0.194, 14.669], [4.136, 8.166, 10.299], [4.084, 6.796, 12.971], [4.284, 8.474, 18.302], [2.29, 0.313, 21.247], [0.981, 7.374, 15.838], [3.897, 1.572, 20.991], [5.343, 3.902, 19.5], [3.985, 9.55, 21.168], [7.349, 1.195, 18.408], [7.329, 0.59, 16.833], [6.984, 8.565, 18.259], [7.497, 7.049, 18.807], [7.641, 5.886, 13.629], [3.373, 7.018, 20.682], [3.729, 6.972, 18.81], [9.032, 0.598, 19.109], [7.486, 4.274, 21.176]]}, "structure_after_r2SCAN": {"cell_angstrom": [10.5, 10.5, 32.0], "elements": "O O O O O O Si Si Si O O O Si O Si Si Si Si O O O O O Si O O O Si O O Si O O O Si O O O Si O O Si O O O O O Si Si O Si O O O O O Si O O Si O Si O Si Si Si O O Si O O O O Hf Hf O Hf Hf O O Hf O O O Hf O O O O O O O Hf O Hf O O O O O Hf Hf O O O Hf Hf Hf O Hf O Hf O O O Hf O Hf O O O O O Hf O O O O O Hf O O Hf O Hf O O O Hf O O Hf Hf O W O O W Sn O Sn O Sn O O O O Sn O O O O O O O O O W O O O O Sn Sn O O O W O O W O O W O O", "tags": "110011000000110100011000011101011011011011000001000010111000010101010111122221121222212121222121212221222112111121121212212111122212111111112212111111111111111111111111111111111111111111", "positions_angstrom": [[8.667, 4.243, 11.81], [2.086, 10.403, 19.655], [2.245, 6.961, 6.034], [9.739, 0.756, 5.247], [0.438, 1.142, 11.1], [7.001, 9.979, 10.166], [4.377, 3.445, 6.815], [8.325, 4.834, 6.595], [2.793, 5.748, 6.962], [3.972, 4.904, 6.183], [1.731, 2.239, 8.885], [9.006, 8.667, 5.575], [4.197, 0.866, 12.071], [3.638, 10.07, 12.908], [6.05, 4.673, 8.823], [7.618, 9.392, 11.544], [5.438, 9.182, 6.651], [8.047, 7.608, 6.372], [8.058, 1.578, 7.018], [1.284, 3.593, 11.129], [7.269, 7.808, 11.586], [2.16, 9.079, 7.784], [0.265, 2.458, 6.824], [9.608, 6.411, 8.606], [4.755, 3.789, 8.375], [5.684, 4.98, 12.393], [9.417, 6.252, 10.185], [0.23, 10.044, 11.272], [3.973, 8.956, 5.976], [5.318, 1.65, 12.895], [6.451, 1.424, 6.895], [7.042, 10.124, 12.86], [1.131, 3.095, 13.742], [10.213, 9.863, 7.454], [6.58, 4.856, 13.811], [9.664, 2.925, 9.684], [1.187, 9.284, 5.376], [5.706, 6.124, 9.401], [2.12, 3.225, 12.47], [9.506, 5.06, 7.708], [7.076, 3.908, 9.813], [8.328, 3.213, 10.603], [5.422, 9.258, 8.294], [1.712, 4.614, 7.434], [3.032, 2.526, 6.701], [6.487, 8.022, 6.245], [5.645, 2.652, 6.183], [4.216, 6.776, 9.591], [9.346, 2.083, 6.157], [3.34, 6.514, 8.274], [2.411, 8.58, 6.248], [6.914, 4.845, 7.442], [9.227, 9.574, 11.516], [8.411, 7.38, 7.981], [0.747, 9.415, 9.908], [7.863, 1.864, 11.315], [0.66, 2.453, 10.148], [0.404, 7.352, 8.377], [8.251, 6.157, 5.658], [1.647, 2.975, 7.456], [6.047, 0.08, 6.092], [2.241, 9.725, 13.632], [5.942, 1.275, 8.428], [4.134, 5.489, 12.248], [10.173, 9.781, 5.833], [5.674, 10.484, 9.416], [8.738, 3.546, 5.674], [4.601, 0.473, 10.537], [0.667, 8.96, 8.398], [3.134, 4.42, 12.896], [1.098, 9.459, 12.513], [2.932, 1.891, 12.07], [5.446, 3.526, 17.018], [2.572, 4.772, 25.458], [9.569, 4.766, 25.464], [0.82, 0.631, 25.166], [0.825, 7.356, 26.559], [7.846, 3.15, 22.874], [6.082, 9.728, 23.312], [7.823, 5.881, 25.179], [9.485, 0.584, 21.644], [7.823, 0.632, 25.173], [6.074, 6.212, 26.99], [0.804, 3.353, 24.975], [4.321, 2.103, 26.559], [4.899, 6.064, 17.816], [2.57, 0.963, 26.976], [5.532, 5.538, 14.953], [6.068, 3.4, 26.943], [2.427, 9.759, 23.077], [2.58, 8.656, 26.922], [4.339, 8.605, 24.971], [0.816, 2.104, 26.558], [9.806, 7.622, 18.842], [4.33, 7.358, 26.558], [0.904, 4.42, 21.474], [9.576, 8.653, 26.936], [0.244, 1.786, 16.614], [2.576, 6.216, 26.982], [2.563, 3.402, 26.925], [6.075, 10.018, 25.454], [0.769, 8.367, 22.854], [9.572, 0.958, 26.984], [4.324, 0.632, 25.164], [6.08, 8.654, 26.934], [6.143, 5.607, 21.459], [4.346, 3.15, 22.886], [6.074, 4.767, 25.467], [0.95, 5.062, 17.31], [2.538, 5.732, 21.718], [2.536, 4.47, 23.374], [7.832, 8.428, 22.805], [6.066, 0.958, 26.982], [9.536, 1.967, 23.157], [7.739, 3.298, 18.366], [7.819, 2.104, 26.566], [7.894, 1.874, 21.212], [9.571, 10.017, 25.457], [0.832, 1.505, 21.463], [9.578, 6.21, 26.988], [4.329, 3.353, 24.978], [6.057, 7.263, 22.658], [4.327, 5.88, 25.174], [6.067, 0.627, 21.537], [9.606, 4.485, 23.311], [8.25, 7.164, 20.956], [2.428, 7.601, 18.453], [9.562, 3.401, 26.942], [7.817, 3.351, 24.981], [2.573, 10.022, 25.451], [9.567, 9.767, 23.32], [0.821, 5.878, 25.173], [4.32, 8.442, 22.794], [10.665, 9.395, 21.142], [0.862, 2.994, 22.938], [9.583, 7.189, 23.05], [6.286, 0.88, 19.43], [6.099, 1.991, 23.042], [0.73, 0.951, 18.246], [2.598, 7.236, 23.107], [0.819, 8.603, 24.973], [7.827, 7.358, 26.565], [9.68, 5.674, 21.622], [7.829, 8.602, 24.976], [1.022, 4.549, 18.943], [8.964, 1.186, 14.131], [3.602, 5.847, 10.789], [4.304, 6.931, 14.956], [8.197, 6.13, 11.709], [2.497, 8.421, 14.637], [0.991, 8.573, 19.503], [7.605, 5.991, 17.824], [0.223, 1.657, 14.658], [0.94, 7.051, 21.122], [2.532, 5.303, 19.611], [2.957, 6.397, 16.038], [6.999, 3.369, 14.18], [7.273, 1.619, 13.178], [9.91, 5.093, 19.586], [6.114, 6.895, 19.824], [5.12, 8.294, 15.557], [6.156, 4.503, 23.319], [0.804, 9.492, 17.622], [2.652, 1.978, 23.126], [7.765, 9.825, 21.396], [4.32, 4.786, 21.65], [1.311, 2.759, 18.971], [6.217, 4.596, 18.083], [1.646, 0.315, 14.665], [4.25, 8.283, 10.117], [4.066, 6.886, 13.123], [4.796, 8.842, 18.52], [2.71, 0.637, 21.478], [1.431, 7.787, 16.329], [4.313, 1.886, 21.233], [5.726, 4.231, 19.724], [4.402, 9.864, 21.399], [7.762, 1.493, 18.646], [7.691, 0.884, 17.075], [7.457, 8.848, 18.494], [8.011, 7.349, 19.038], [7.77, 5.943, 13.65], [3.849, 7.322, 20.875], [4.272, 7.329, 19.016], [9.469, 0.863, 19.286], [7.899, 4.632, 21.434]]}, "run_times": ["melt and quench of 2 cells with the learned potential PET-MAD, 64 runs (186 atoms): 2,515 to 9,291 s each on 4 vCPUs (AMD EPYC, Intel Xeon).", "r²SCAN relaxation, 127 runs (186 atoms): 167 to 864 s each on 16 vCPUs (AMD EPYC, Intel Xeon).", "HSE06 single point, 4 runs (186 atoms): 613 to 890 s each on 16 vCPUs (AMD EPYC)."]}